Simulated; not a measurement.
{"formula": "YSc4Ru5", "space_group": "P4/mmm", "property": "optical response and colour of a metal", "method": {"name": "r²SCAN", "program": "dft", "known_error": "In our tests on 21 metals, its reflectance near 633 nm missed the measured one by 4 percentage points in the median, but by 19 to 28 in copper, TiN and AuAl₂, and in an earlier test by 38 in VN."}, "notes": ["The spectrum is that of independent particles, without local fields or spin–orbit coupling. The free electrons' damping isn't calculated, but taken as 0.1 eV. The transitions between bands are smeared by 0.1 eV, and their lifetimes, which would smooth peaks and dips, are left out.", "A reflectance is a flat surface's at normal incidence, and the colour is that of its mirror reflection in daylight. They and ε are means over polarisations. The film is free-standing and has that mean ε, and the sunlight is AM1.5G. The sphere is far smaller than the wavelength, and a value for a range is a mean over photon energy. The dip is the lowest clear local minimum from 390 to 750 nm, and its place is only rough.", "The lowest plasmon is taken as the first energy at which ε₁ rises through zero with an ε₂ under 2, or under 5 if that zero is sharp. The strongest peak of energy loss can lie far higher. Over 8 eV ε₁ often grazes zero, so the plasmon can be many eV wide, and another zero could have counted. Its energy hasn't been tested against measurement."], "structure": {"cell": {"a": 3.23, "c": 16.203}, "sites": [["Y", "1a", 0, 0, 0], ["Sc", "2g", 0, 0, 0.2064], ["Sc", "2g", 0, 0, 0.4022], ["Ru", "1d", 0.5, 0.5, 0.5], ["Ru", "2h", 0.5, 0.5, 0.11], ["Ru", "2h", 0.5, 0.5, 0.3044]], "relaxed_in": "r²SCAN", "starting_structure": "a calculated one from the Alexandria database"}, "values": {"unscreened_plasma_energy_of_free_electrons_eV": 6.8, "least_unscreened_plasma_energy_over_polarisations_eV": 6.04, "polarisation_of_plasmon_and_onset": "across c", "lowest_plasmon_eV": 11.16, "interband_onset_eV": null, "reflectance_percent": {"450 nm": 38, "550 nm": 43, "633 nm": 35, "650 nm": 33}, "permittivity_at_633_nm": {"ε1": 3.7, "ε2": 8.9}, "dip_in_reflectance": {"wavelength_nm": 660, "reflectance_percent": 33}, "interband_ε2": {"0.5 eV": 29, "0.75 eV": 13, "1 eV": 5.6, "1.25 eV": 4.3, "1.5 eV": 5.6, "2 eV": 9.3, "3 eV": 11, "5 eV": 11}, "colour_CIELAB": {"L*": 70, "a*": -7, "b*": 3, "C*": 7}, "sunlight_absorbed_by_an_opaque_piece_percent": 39, "daylight_through_a_10_nm_film_percent": 35, "width_of_hyperbolic_range_eV": 0.0, "absorption_of_a_small_sphere_in_water_um2_per_um3": {"400 to 700 nm": 16, "700 to 1350 nm": 9.5}, "mean_interband_ε2_from_800_to_2500_nm": 9.9}, "ground_state": {"method": "r²SCAN", "program": "dft", "energy_above_hull_meV_per_atom": 23, "magnetic_order": "none"}, "notes_on_the_results": {"notes": ["The free electrons' plasma energy is 6.80 eV (7.1 across c and 6.0 along c). The plasmon is given for light polarised across c, where the crystal conducts best. That polarisation's ε₁ first rises through zero at 1.82 eV, but with an ε₂ of 6.6 that is too damped to count as a plasmon. The lowest zero that is sharp, or has little loss, is the plasmon at 11.16 eV.", "Up to 8 eV, the mean ε₂ of the transitions between bands has local peaks of 13 at 2.3 eV and 21 at 4.0 eV. For light polarised across c, the ε₂ of the transitions between bands is already over 1 at 0.3 eV, the lowest energy that is looked at, so no onset is given. A clear window, in which it stays under 1 just above the plasmon, is looked for only where the plasmon lies under 5 eV.", "At 633 nm, depending on the polarisation, it reflects 33% across c and 37% along c, a contrast of 4 points.", "Between 0.5 and 5 eV, a small sphere of it in water absorbs with its most prominent peak at 1.72 eV, where its cross-section for each volume is 27 μm² per μm³ and ε is −2.9 + 6.5i. By 5 eV that cross-section has risen further, to 45. The sphere's plasmon needs ε₁ near −3.5 and a small ε₂."]}, "run_times": {"this_property": ["r²SCAN single point with independent-particle optics (10 atoms, 392 k-points, 171 bands, k·p interpolation between the k-points): 2.8 min on 4 vCPUs (AMD EPYC)."]}}